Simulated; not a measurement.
{"formula": "Cu2HgSiTe3S", "space_group": "Cm", "property": "point defect", "of": {"defect": "La on Hg's site"}, "method": {"name": "DD-RSH-CAM supercell at one k-point, with the atoms held where r²SCAN+rVV10 left them after a search in PBEsol, and corrected for its size", "program": "VASP 6.6.1, with our DFT code for the band gap and the permittivities, and pydefect 0.10.1 for the correction", "known_error": "Seventeen donors' levels were 0.19 eV from measured ones on average, but the six deeper than 0.1 eV were 0.4 off and the worst 1.7."}, "notes": ["Those differ slightly, which adds to the error of any difference between the runs, and can by itself fail a check.", "Only the nearest neighbours are listed, so longer bonds may be left out.", "A shallow level's depth isn't the hybrid's own, since the model takes its mass and permittivity from the study in r²SCAN.", "The remaining notes are on the crystal's structure and ground state.", "r²SCAN+rVV10 puts Cu's and Ag's filled d levels too high, so such a compound's gap is typically 0.6 to 1.1 eV too narrow, and can close."], "caution": "Some of these results are doubtful; see the notes after them.", "values": {"host_band_gap_eV": 0.97, "stable_charges": [1, 0], "transition_levels": [{"charges": "+1/0", "above_valence_band_eV": 0.95, "below_conduction_band_eV": 0.01, "kind": "shallow donor"}]}, "structure": {"cell": {"a": 8.411, "b": 8.466, "c": 7.002, "beta": 125.91}, "sites": [["Cu", "4b", 0, 0.2233, 0], ["Hg", "2a", 0.5018, 0, 0.4775], ["Si", "2a", 0.0093, 0, 0.455], ["Te", "2a", 0.6353, 0, 0.1895], ["Te", "4b", 0.1296, 0.2261, 0.7465], ["S", "2a", 0.0992, 0, 0.2227]], "relaxed_in": "r²SCAN+rVV10", "starting_structure": "a calculated one from the Open Quantum Materials Database"}, "ground_state": {"method": "r²SCAN+rVV10", "program": "our DFT code", "energy_above_hull_meV_per_atom": 45, "magnetic_order": "none"}, "notes_on_the_results": {"notes": ["Charges from +1 to −1 were calculated, in a supercell of 48 atoms whose images lie 11.0 Å apart. There, at one mean-value k-point, away from Γ, VASP relaxed ten defect structures with PBEsol, and then, with r²SCAN+rVV10, the best at each charge that the defect held. A relaxation stops, often at its first step in the second functional, once it is predicted to gain under 4 meV more in the first or 8 meV in the second, and that gain is counted. One that runs out of steps may have up to 50 meV left. The size correction (after Kumagai and Oba) uses a static permittivity of 12.1 to 16.6 by axis, from our DFT code's perturbation theory with r²SCAN. That functional gives this crystal a direct gap of only 0.38 eV, so the permittivity is a rough one, from a coarse k-mesh that avoids the points of high symmetry.", "VASP then ran DD-RSH-CAM on two of the defect's structures and on the perfect cell, with the atoms held. Those are the states that were stable in r²SCAN or might become so, with any other spin that lay lowest in PBEsol but that neither of the two could hold, and the hybrid hasn't tested any other charge. The valence-band top is the perfect cell's highest level, moved by r²SCAN's step from its k-point to the true top, and the gap of 1.0 eV is DD-RSH-CAM's by our DFT code. These values leave out spin–orbit coupling, which narrows the ground state's gap by 0.06 eV. DD-RSH-CAM's share of exact exchange falls from 100% at short range to 8% at long range, which is the inverse of the crystal's electronic permittivity, and is half way between at 0.4 Å. In our tests DD-RSH-CAM gives Cu₂O its measured gap, but makes those of CuCl, CuBr and CuI 0.5 to 0.8 eV too wide.", "As the Fermi level rises through the gap, the defect's charge goes from +1 to 0. (+1/0) is shallow: no deeper state of its electron was found, and a hydrogen-like model with a calculated band mass of 0.18 free-electron masses binds it by roughly 0.012 eV. No negative state was found to be stable in the gap.", "Counting from the valence-band top, the study from r²SCAN+rVV10's energies, in HSE06's gap of 0.8 eV, has (+1/0) shallow, about 0.012 eV from the conduction-band bottom by a hydrogen-like model.", "At a charge of +1, it has 1 S at 2.72 Å, 5 Te at 3.05 to 3.56 Å and 2 Cu at 3.25 to 3.29 Å, where Hg had 1 S at 2.75 Å and 3 Te at 2.78 to 2.83 Å, and lies 1.2 Å off the site.", "Where La has a partly filled d or f shell, its levels are less sure, since its structures and spins come from semilocal functionals, and a hybrid too can misplace such a shell. At a charge of −1 the extra electrons spread widely from each of the search's usual starting structures that settled in PBEsol, whose conduction band lies too low. So four distorted starting structures were relaxed again at a k-point where that band lies 0.42 eV higher. The lowest structure that kept those electrons localised gave no such state back at the usual k-point, with its atoms held. A DX centre isn't ruled out."]}, "run_times": {"this_property": ["Our DFT code, r²SCAN DFPT permittivity and Born charges with their ground state (8 atoms, 200 k-points, further k-points of its own for the field's response): 2.5 min on 16 vCPUs (AMD EPYC).", "Our DFT code, RPA@r²SCAN dielectric matrix at one q-point with its ground state (8 atoms, 4 k-points, 842 empty bands, 150 eV screening cutoff): 43 s on 16 vCPUs (AMD EPYC).", "Our DFT code, DD-RSH-CAM single point, 2 runs (8 atoms, 75 k-points): 56 s to 1.8 min each on 16 vCPUs.", "Our DFT code, DD-RSH-CAM's screened stand-in single point with band energies (8 atoms, 75 k-points, bands at 2 k-points): 84 s on 16 vCPUs (AMD EPYC).", "Our DFT code, r²SCAN single point, 2 runs (8 atoms): 10 s (48 k-points) and 29 s (200 k-points) on 4 vCPUs (AMD EPYC).", "Our DFT code, r²SCAN single point with band energies (8 atoms, 120 k-points, bands at 172 k-points): 16 s on 16 vCPUs (AMD EPYC).", "Our DFT code, r²SCAN single point with band energies (8 atoms, 120 k-points, bands at 10 k-points): 18 s on 4 vCPUs (AMD EPYC).", "Our DFT code, HSE06 single point with band energies, 2 runs (8 atoms, 75 k-points): 2.0 min (bands at 2 k-points) and 2.6 min (bands at 5 k-points) on 16 vCPUs (AMD EPYC).", "Our DFT code, HSE06 single point (8 atoms, 75 k-points): 38 s on 16 vCPUs (AMD EPYC).", "Our DFT code, r²SCAN single point with band energies (8 atoms, 100 k-points, bands at 4 k-points): 21 s on 4 vCPUs (Intel Xeon Platinum 8488C).", "Our DFT code, r²SCAN DFPT permittivity and Born charges with their ground state (8 atoms, 45 k-points): 9.5 min on 4 vCPUs (Intel Xeon 6975P-C).", "Our DFT code, r²SCAN DFPT Γ-point phonons with their ground state (8 atoms, 45 k-points): 36 min on 4 vCPUs (AMD EPYC 9R45).", "pydefect, finite-size charge corrections, 11 runs: 2 to 3 s each on 4 vCPUs, summing to 29 s.", "Its runs, timed or not, include those on the perfect crystal, and the semilocal search for the defect's structures."]}}